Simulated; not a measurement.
{"formula": "MgAlO(PO4)", "space_group": "P2_1/c", "property": "orbital make-up of the electronic states", "method": {"name": "r²SCAN, with Löwdin's projections of the states", "program": "our DFT code", "known_error": "In our tests on 61 crystals, our DFT code and VASP agreed within 0.05 eV on a centre and 1 point on a share nine times in ten, but another choice of orbitals often changes a share by 10 to 60% of itself, and typically moves a centre by 0.1 eV, or by 0.3 for an early metal's d and 0.7 for a metal's p."}, "notes": ["Our DFT code projects the states on free atoms' orbitals, made orthogonal by Löwdin's method, and our own script averages over energy, so counts and shares are approximate.", "A shell's centre is the mean energy of the middle 80% of its filled states, over all its element's atoms, and its marks are the means around their 10% and 90% points. Its count includes its share of the bonds, so a formally empty shell has one too.", "What a shell has below the lowest energy that is counted, as in the 2s bands of N, O and F, is left out, so its count can be short.", "Energies are from the valence-band top, and states are counted down to −12 eV. A shell may have gaps between its marks, so its centre is a mean and needn't be a level. Weight in a distant band can pull a mark far out, and the centre too.", "The shares of the highest filled and the lowest empty state are means over any states that are degenerate with them. Those within 0.3 eV can differ, since a flatter band nearby can outweigh that state.", "The remaining notes are on the crystal's structure and ground state.", "The gap in r²SCAN is typically 20 to 30% too narrow, by our tests."], "caution": "Some of these results are doubtful; see the notes after them.", "structure": {"cell": {"a": 7.111, "b": 10.342, "c": 5.454, "beta": 98.51}, "sites": [["Mg", "4e", 0.0154, 0.1421, 0.1162], ["Al", "4e", 0.36, 0.1747, 0.5573], ["P", "4e", 0.2188, 0.5983, 0.9327], ["O", "4e", 0.0857, 0.6846, 0.0599], ["O", "4e", 0.1107, 0.5457, 0.688], ["O", "4e", 0.2688, 0.2191, 0.2554], ["O", "4e", 0.2853, 0.015, 0.6069], ["O", "4e", 0.3914, 0.6768, 0.8819]], "relaxed_in": "r²SCAN", "starting_structure": "a calculated one from the Materials Project"}, "values": {"filled_shells": {"Al 3p": {"electrons_per_atom": 0.7, "centre_eV": -3.59, "lower_mark_eV": -6.8, "upper_mark_eV": -1.2}, "P 3p": {"electrons_per_atom": 1.0, "centre_eV": -5.08, "lower_mark_eV": -6.3, "upper_mark_eV": -2.7}, "O 2p": {"electrons_per_atom": 5.2, "centre_eV": -2.5, "lower_mark_eV": -6.0, "upper_mark_eV": -0.4}}, "shares_within_0.3_eV_of_the_valence_band_top_percent": {"O 2p": 98, "the rest": 1}, "shares_within_0.3_eV_of_the_conduction_band_bottom_percent": {"Al 3p": 4, "O 2p": 2, "P 3p": 1, "the rest": 93}, "shares_of_the_highest_filled_state_percent": {"O 2p": 99, "the rest": 1}, "shares_of_the_lowest_empty_state_percent": {"Al 3p": 2, "O 2p": 1, "the rest": 97}}, "ground_state": {"method": "r²SCAN", "program": "our DFT code", "energy_above_hull_meV_per_atom": 0, "magnetic_order": "none"}, "notes_on_the_results": {"notes": ["The rest of the states lies in shells that aren't named, such as most elements' outer s, or in no orbital, as between the atoms. At the conduction-band bottom it is so large that the named shells are a poor description. Most metals' empty p shells aren't projected on, so their neighbours' counts and shares take in part of that weight."]}, "run_times": {"this_property": ["Our DFT code, r²SCAN single point with density of states (32 atoms, 60 k-points, 528-point k-mesh for the density of states): 64 s on 16 vCPUs (AMD EPYC)."]}}